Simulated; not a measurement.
{"formula": "NbSe2", "space_group": "P6_3/mmc", "property": "magnetic ground state among collinear orders", "method": {"name": "r²SCAN+rVV10", "program": "dft", "known_error": "On metals with no moment on V to Ni or in an f shell in our tests, it told rightly whether a magnet has a net moment or is an antiferromagnet in 4 of 7, gave moments to 7 of 18 that have no magnetic order, and made weak magnets' moments several times too large."}, "notes": ["The moments are spins alone, and a site's is that within a sphere whose radius is about 0.4 of its atom's shortest bond.", "r²SCAN+rVV10 can give a metal moments that are too large, or that the real one lacks, and can choose the wrong order."], "caution": "Some of these results are doubtful; see the notes after them.", "structure": {"cell": {"a": 3.472, "c": 12.993}, "sites": [["Nb", "2c", "1/3", "2/3", 0.25], ["Se", "4f", "1/3", "2/3", 0.6216]], "relaxed_in": "r²SCAN+rVV10", "starting_structure": "a calculated one from the Materials Project"}, "values": {"magnetic_order": "ferromagnetic", "kind_of_order_is_decided_in_this_method": false, "net_moment_μB_per_formula_unit": 0.88, "magnetisation_T": 0.15, "site_moments_μB": {"Nb": 0.54}, "spin_polarisation_at_fermi_level_percent": -55, "list_of_orders": [{"order": "parallel spins", "energy_meV_per_magnetic_atom": 0}, {"order": "spins opposed in none of the Nb–Nb pairs at 3.47 Å and half at 6.80 Å", "energy_meV_per_magnetic_atom": 1.6}, {"order": "spins opposed in none of the Nb–Nb pairs at 3.47 Å and all at 6.80 Å", "energy_meV_per_magnetic_atom": 3.2}, {"order": "spins opposed in 1/3 of the Nb–Nb pairs at 3.47 Å and 1/6 at 6.80 Å (0.2 to 0.5 μB on Nb)", "energy_meV_per_magnetic_atom": 4.9}]}, "ground_state": {"method": "r²SCAN+rVV10", "program": "dft", "energy_above_hull_meV_per_atom": 0}, "notes_on_the_results": {"notes": ["By their coarse meshes of k-points, the list's energies can be several meV off.", "The polarisation is averaged over about 0.1 eV, and is negative since it favours the minority spin.", "The magnetic order is undecided, since the lowest states are too close to rank with confidence. One of them has opposed spins and no net moment, and the values are for another.", "This is the lowest state found from ten collinear starts. The list's distances and energies, per Nb, are from rougher runs with fewer k-points, on the structure relaxed from parallel spins. With the two compared states relaxed and with the full k-points, the best other state lies 2.2 meV per Nb higher. The list leaves out further states, from +40 up.", "It isn't a half-metal: the minority spin has a gap of 0.11 eV, but the Fermi level lies 0.16 eV above it."]}}